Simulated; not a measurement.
{"step": "NH3* → NH2* + H*", "face": "tetragonal MoSi₂(110)", "about": "Part of a network of reactions for the thermal atomic layer deposition of MoSi2 on itself. The slab was cut from the crystal at rev-vdW-DF2's lattice (a = 3.215, c = 7.867 Å), and is 6.8 Å thick, with its lowest 50% of atoms held and Mo and Si outermost. In rev-vdW-DF2 its surface energy is 8% above that of the lowest face that was tried, (112), at chemical potentials midway between those of the film's equilibria with its two neighbouring solids. In rev-vdW-DF2's tests of this slab with Cl, CO and an adatom, a finer k-mesh than the energies' moved an energy of adsorption by up to 0.005 eV (0.2%), a wider cell (where the site was the same) by 0.007 eV (0.3%), and more held layers by 0.04 eV (2.1%), where the percentages are of those energies' mean size. The film is taken to be this form of the crystal, though it may grow in another, or be amorphous.", "method": "Plane-wave PAW DFT in our DFT code. rev-vdW-DF2 made the structures and vibrations, from starts that learned potentials proposed, and r²SCAN+rVV10, optB88-vdW and RPBE are single points on those structures. optB88-vdW is close kin to rev-vdW-DF2, so their agreement shows little, and RPBE has no dispersion, so it binds large fragments too weakly. A star marks what is adsorbed. Each fragment is alone in its cell on a clean face, where a film that grows is crowded and rough. Energies are electronic, with no zero-point energy unless they say so. The slab is Mo28Si56, with its lowest 42 atoms held, in a cell of 1.25 nm² by 22.5 Å, with a dipole correction. Its k-mesh is 2×2 shifted for structures and 3×3 for energies, which are extrapolated from a Gaussian smearing of 0.2 eV. Each energy had a search for lower electronic states. rev-vdW-DF2's also tested for a magnet, and the other methods have spin only where it found one. Wavenumbers are with the slab held still, so by the reduced mass the stretch of a bond to one of its atoms is too low, by up to about half where that atom is much the lighter. Reactants and products are each at their lowest found, and apart, from runs that aren't among those timed here. Free molecules and solids were relaxed in rev-vdW-DF2 too, in cells and meshes of their own, and each method has one cutoff for them and the slab. Atoms count as bonded within 1.22 times the sum of their covalent radii plus 0.1 Å, and hollows of different stacking aren't told apart.", "search": "The learned potential PET-MAD began 18 scans and 40 guesses with the bonds half made, and refined the lowest, which it also tried at 24 other places. Another learned potential climbed from 32 copies of the lowest tops. DFT tried 3 of the lowest paths, and a lower one may exist. Moves between sites and conformers are taken to be faster than the step. One calculator jumped between all these structures, which is the likely cause of any warning on its trajectory's energy.", "known_errors": ["Against 15 barriers of small molecules on Ru, Rh, Ir and NiAl, derived from measurements (three are those of functionals that match molecular beams, one of them RPBE), the mean absolute error was 0.41 eV (46% of the mean size) in rev-vdW-DF2, 0.50 (55%) in r²SCAN+rVV10, 0.35 (39%) in optB88-vdW and 0.16 (18%) in RPBE. On average rev-vdW-DF2 put the 7 from the gas 0.56 eV (77%) too low, the 5 splittings on the surface 0.29 eV (31%) too low and the 3 recombinations 0.28 eV (22%) too high. In rev-vdW-DF2, 29 differences between them of over 0.2 eV (0.87 on average) were 58% off, and 86% had the right sign. So rev-vdW-DF2 missed our pass mark (0.2 eV and 25%, with differences under 50% off and 85% right in sign). RPBE met it. Trends between faces are barely tested. No measured case had a halogen, a precursor or a large ligand, or was on Mo or a silicide.", "A random 162 steps were searched again on PET-MAD alone, about three times as hard and from another seed. In rev-vdW-DF2 its top was over 0.1 eV lower (about 14% of a typical barrier) in 24, and that much higher in 11. Only 10 of the lower ones were converged saddles that lead to the products, and those were at most 0.5 eV lower.", "As a test of the program alone, VASP made r²SCAN+rVV10 single points on the same structures for 1099 steps of smaller fragments without spin. Its barriers differed from our DFT code's by a mean 0.004 eV (0.6% of their mean size), and by at most 0.03."], "outcome": "The top is a saddle that was converged on DFT's forces, with a negative curvature along its mode. DFT relaxations from its two sides gave the structures before and after it. Those could stop at 0.05 eV/Å, so either may be a shelf and no true minimum.", "top_above_the_reactants_eV": {"rev-vdW-DF2": 1.57, "r²SCAN+rVV10": 1.7, "optB88-vdW": 1.58, "RPBE": 1.64, "range": "0.13 eV, 8% of their mean size (0.13 eV without RPBE)"}, "top_above_the_free_molecule_eV": {"rev-vdW-DF2": 0.36, "r²SCAN+rVV10": 0.44, "optB88-vdW": 0.39, "RPBE": 0.92, "range": "0.56 eV, 106% of their mean size (0.08 eV without RPBE)", "signs": "agree"}, "reaction_energy_eV": {"rev-vdW-DF2": 0.08, "r²SCAN+rVV10": 0.11, "optB88-vdW": 0.06, "RPBE": 0.26, "range": "0.20 eV, 157% of their mean size (0.05 eV without RPBE)", "signs": "agree"}, "rates": {"about": "By transition-state theory, at kT/h over the highest in free energy of the top and the two sides, with no tunnelling, diffusion or count of equivalent paths. Where two fragments meet, a constant is per site, and is to be multiplied by both coverages. The adsorbate's atoms vibrate harmonically on a rigid slab, with imaginary modes and those under 50 cm⁻¹ raised to that, which understates the entropy of what is loosely bound.", "°C": [200, 300, 400], "forward": {"rev-vdW-DF2_zero_point_change_to_the_top_eV": -0.24, "rev-vdW-DF2_prefactor_over_the_top_at_300_°C_per_s": "3.0e+12", "log10_rate_constant_per_s": {"rev-vdW-DF2": [-1.7, 0.8, 2.6], "r²SCAN+rVV10": [-3.1, -0.3, 1.6], "optB88-vdW": [-1.9, 0.7, 2.5], "RPBE": [-2.5, 0.2, 2.1], "range": [1.4, 1.1, 1.0], "range_without_RPBE": [1.4, 1.1, 1.0]}}, "backward": {"rev-vdW-DF2_zero_point_change_to_the_top_eV": -0.08, "rev-vdW-DF2_prefactor_over_the_top_at_300_°C_per_s": "2.4e+13", "log10_rate_constant_per_s": {"rev-vdW-DF2": [-1.7, 1.0, 2.9], "r²SCAN+rVV10": [-2.8, 0.1, 2.2], "optB88-vdW": [-2.1, 0.7, 2.6], "RPBE": [-0.5, 2.0, 3.7], "range": [2.3, 1.9, 1.5], "range_without_RPBE": [1.1, 0.9, 0.7]}}, "from_the_gas": {"about": "Of an ideal gas that is trapped at every collision, and then either leaves or takes this step, on 15 sites a nm².", "collisions_per_site_and_s_at_10_Pa": [20000.0, 18000.0, 16000.0], "log10_chance_per_collision": {"rev-vdW-DF2": [-5.3, -4.8, -4.4], "r²SCAN+rVV10": [-6.1, -5.5, -4.9], "optB88-vdW": [-5.6, -5.0, -4.6], "RPBE": [-11.3, -9.7, -8.6], "range": [6.0, 4.9, 4.2], "range_without_RPBE": [0.8, 0.7, 0.5]}}}, "in_rev-vdW-DF2": {"apart": {"NH3*": "N to 1 Mo", "H*": "H to 1 Mo", "NH2*": "N to 1 Mo and 1 Si"}, "along_the_path": {"before": {"eV_against_the_top_on_the_structures_mesh": -1.6, "parting_N1–H4_Å": 1.02, "bonded": "N to 1 Mo"}, "top": {"eV_against_the_top_on_the_structures_mesh": 0.0, "parting_N1–H4_Å": 1.62, "bonded": "N to 1 Mo; H to 1 Mo and 1 Si"}, "after": {"eV_against_the_top_on_the_structures_mesh": -0.57, "parting_N1–H4_Å": 2.24, "bonded": "N to 1 Mo; H to 1 Mo and 1 Si"}}, "at_the_top": {"bonds_to_the_slab_Å": {"N1–Mo(s)": [2.12], "H4–Si(s)": [1.82], "H4–Mo(s)": [1.89]}, "own_bonds_Å": {"N1–H2": 1.02, "N1–H3": 1.02}, "bader_charge_e": -0.53, "bader_charges_e": {"N1": -1.07, "H2": 0.35, "H3": 0.35, "H4": -0.17}, "work_function_eV": {"clean": 4.45, "with_it": 4.21}, "d_band_centre_of_the_bonded_atoms_when_clean_eV": -0.11, "largest_move_of_a_slab_atom_Å": 0.12, "wavenumbers_cm-1": "1036i 120 210 221 386 522 603 728 1275 1498 3395 3494", "structure_Å": "N1 0.00 0.00 2.14; H2 -0.70 0.46 2.72; H3 0.57 -0.62 2.71; H4 -0.83 -1.09 1.29; Mo(s) -0.01 0.03 0.02; Si(s) -1.73 -2.03 0.01"}}, "notes": ["No barrier was sought between the gas and its adsorbed state."], "run_times": ["a search for a fragment's poses with the learned potential PET-MAD (88 atoms): 115 s on 16 vCPUs (AMD EPYC).", "a search for a step's saddles with the learned potential PET-MAD (88 atoms): 1,181 s on 16 vCPUs (Intel Xeon).", "rev-vdW-DF2 search for a saddle and its ends in our DFT code, with the learned potential PET-MAD choosing the steps, 2 runs (88 atoms): 378 to 741 s each on 16 vCPUs (AMD EPYC).", "rev-vdW-DF2 relaxation of a slab in our DFT code (84 atoms): 23 s on 16 vCPUs (AMD EPYC).", "rev-vdW-DF2 single point on a slab in our DFT code, with a search for lower electronic states, 3 runs (84 to 88 atoms): 35 to 424 s each on 16 vCPUs (AMD EPYC, Intel Xeon).", "r²SCAN+rVV10 single point on a slab in our DFT code, with a search for lower electronic states, 2 runs (84 to 88 atoms): 141 to 251 s each on 16 vCPUs (Intel Xeon).", "optB88-vdW single point on a slab in our DFT code, with a search for lower electronic states, 2 runs (84 to 88 atoms): 63 to 131 s each on 16 vCPUs (Intel Xeon).", "RPBE single point on a slab in our DFT code, with a search for lower electronic states, 2 runs (84 to 88 atoms): 28 to 101 s each on 16 vCPUs (AMD EPYC, Intel Xeon).", "searches for saddles and their ends with a learned potential, and not DFT (88 atoms): 12 s on one shared H100.", "rev-vdW-DF2 force constants of an adsorbate by finite differences in our DFT code (88 atoms): 286 s on 16 vCPUs (Intel Xeon)."]}